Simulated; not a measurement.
{"film": "amorphous In–Ga–Zn oxide (In:Ga:Zn = 1:3:2)", "defect": "an oxygen vacancy", "series": "Oxygen vacancies in amorphous In–Ga–Zn oxide (In:Ga:Zn = 1:3:2), from site to site", "method": "Plane-wave PAW DFT in our DFT code, at the one k-point (¼, ¼, ¼) and at the film's own fixed lattice. r²SCAN found the structures, with the middle of a smooth cutoff at 330 eV in the searches and then at 540 eV. HSE06, DD-PBE0 and HISS are single points at those structures, at 510 eV. DD-PBE0 has 1/ε∞ = 0.294 of exact exchange, by the film's calculated ε∞, and HISS is a double range-separated hybrid. An even number of electrons was relaxed without spin, and then tested for a lower magnetic state in r²SCAN, but in the hybrids only at saddles with a narrow gap. \"HSE06, relaxed\" is no single point, but has each structure converged again in HSE06. At each charge DFT relaxed starting structures about the site, and for a full shell that stayed there a learned potential proposed more. The lowest form at the site was taken, which needn't be the lowest in the cell. Where hops were searched, it then settled, step by step, into any lower minimum that it reaches with its electrons kept, either over less than 0.2 eV or, if that minimum is no hop away, by a way no higher than its lowest hop. Values are for the settled form unless they say otherwise. A vacancy lies at that O site of the perfect film which is left over when all O are matched to those by the least movement, so it can move while trapped electrons stay on some of the same metals. An ionised one often settles at another site, and its main level then includes that move. Annealing, which wasn't done, would let an ionised one find lower sites and the glass close up further about it, and so raise its levels. A formation energy has the Fermi level at the conduction edge, counts O from ½O₂ and H from ½H₂ at rest, and has Kumagai and Oba's correction for a charge's images. A level (q/q′) is the Fermi level at which those charges tie. Levels are counted from the same method's conduction edge in the perfect cell, with its atoms at rest, so a negative one is in the gap and a positive one in the band. That edge is at Γ, from a 2×2×2 mesh. Electrons that spread over more than a quarter of the atoms are the band's, and give no value. Atoms' shares and charges, lengths and harmonic wavenumbers are r²SCAN's. A free energy adds the ideal gas and three modes for each atom that comes or goes, and no other change in the film's vibrations or edges. To see whether the glass itself had relaxed, each full shell's form was undone, with any missing O put back in the best of up to 25 holes. A form one hop away wasn't, and may include such a gain. It's the end of one of the lowest few hops, and others may end lower. In, Ga and Zn count as bonded to O within 2.65, 2.35 and 2.5 Å, and to H within 2.45, 2.2 and 2.25. A bond to O is broken or made if it passes that by 0.15 Å on both sides. Coordinates are in Å from the O, the vacant site, the H or the middle of two H.", "film's_making": "The film is modelled by 8 cubic, periodic and stoichiometric cells of 168 atoms, with no surface and no hydrogen of their own. A learned potential cooled each from a melt, at 10 K/ps from 1,900 to 700 K, at no pressure. r²SCAN relaxed the cells to zero pressure, though a cube keeps a shear stress of about 1 GPa, and aged them: it put a vacancy (neutral, and +2) or a proton at each O, or a hydride beside each metal atom, relaxed, undid that and relaxed again, and kept any form that was over 0.04 eV lower with no O–O or metal–metal bond. A wider search can still find lower ones. A sputtered or ALD film isn't made so, and its structure may differ.", "known_errors": "At 34 sites r²SCAN's search was repeated with twice the effort and another seed. Of their 60 forms, 49 kept their energy within 0.05 eV. Seven came out lower, by up to 0.4 eV (about 30% of r²SCAN's gap), and four higher, by up to 0.75. Forms in five compositions were relaxed again in cells eight times as large, in r²SCAN at the lower cutoff and with no new search. Some bare vacancies then gave their electrons to the band, and fell by 0.4 to 1.5 eV (30% of r²SCAN's gap or more), so the small cell can hold forms that a film wouldn't. They were all three neutral ones whose filled level lay within 0.3 eV of the conduction edge, three of 13 from there to 0.7, and seven of nine at +1 within 0.6, but none of 13 deeper forms. With electrons kept at the defect, 39 levels moved by 0.05 eV (root mean square; 4% of that gap), and 81 formation energies by 0.06, but 20 others, in which more than five atoms move over 0.5 Å, by 0.18 (15%). At the same structures, 16 r²SCAN levels differed in VASP by 0.04 eV, and 40 formation energies by 0.07 (root mean squares; 3 and 5% of the gap). From each method's conduction edge, 29 levels lay on average 0.57 eV higher in r²SCAN than in the RPA with G₀W₀'s edge, and 0.40 higher in HSE06 (19 and 14% of G₀W₀'s gap). DD-PBE0's and HISS's differed from the RPA's by 2 and 5% of it (root mean squares), though their gaps are 17% wider. Where the ionised vacancy barely stays at its site, how far it settles depends on the search. ", "lab_check": "We found no measured thermodynamic level or formation energy of this defect in an amorphous film, so those and their trends with composition are unchecked. In crystalline ZnO, each method makes the vacancy deep, with no stable +1 charge, as is observed. Its filled level's depth there was 32% (1.0 eV) less than its absorption peak's energy in HSE06, which misses our bar of 0.8 eV, and 9 to 11% less in DD-PBE0 and HISS. With no bar set, 53 neutral vacancies' filled levels in amorphous InGaZnO₄ were compared with the mean optical depths of states in two sorts of transistor, which were put down to vacancies only by comparison with DFT. On average HSE06's were 17 and 31% too shallow, DD-PBE0's 36 and 13% too deep, and HISS's within 15%. HSE06's gap of amorphous InGaZnO₄ is 21% under measured ones, and DD-PBE0's and HISS's are 8 to 9% over.", "cell": {"atoms": "In12 Ga36 Zn24 O96", "side_Å": 12.89, "film's_density_g/cm³": 5.48}, "site": "cell 5, site 78 (InGaZn2), an O that was chosen at random, apart from its cell's others", "that_O_in_the_perfect_film": {"its_metals_(and_how_many_O_each_has)": "Ga at 1.79 Å (4 O), Zn at 1.94 Å (4 O), Zn at 2.10 Å (5 O), In at 2.41 Å (6 O)", "Bader_charge_e": -1.31, "electron's_potential_energy_over_the_mean_at_O_eV": 0.16, "atoms_within_3.5_Å_xyz": "O 0.00 0.00 0.00; Ga -0.63 1.57 0.60; Zn -1.12 -1.28 -0.94; Zn 1.13 -1.41 1.05; In 2.11 0.89 -0.75; O 0.61 2.45 -0.55; O -0.05 -2.63 -0.02; O 2.49 0.11 1.18; O 0.00 1.91 2.32; O 2.47 -1.07 -1.46; O 0.38 -1.05 2.98; O -0.43 -1.59 -2.73; O -1.94 2.51 -0.36; O -2.98 -1.03 -0.52"}, "cell's_gap_eV": {"r²SCAN": 1.63, "HSE06": 2.81, "DD-PBE0": 3.96, "HISS": 3.77, "HSE06, relaxed": 2.85}, "calculated_static_permittivity_in_the_correction": 11.3, "charges": [{"charge": "+2", "starting_structures": "28, of which 2 went to another place or bonding", "film's_change": {"furthest_move": "O by 1.38 Å", "move_over_0.5_Å": "6 O and 1 Zn", "bonds_broken": "2 Ga–O and 4 Zn–O", "bonds_made": "1 In–O, 2 Ga–O and 2 Zn–O"}, "atoms_within_3.5_Å_xyz": "Ga -0.81 1.54 0.74; O 0.57 2.00 -0.47; O -1.82 0.08 1.24; Zn 1.33 -1.52 1.09; Zn -1.30 -1.61 -1.08; O 0.00 -2.46 -0.01; O 2.32 0.16 1.19; In 2.53 0.85 -0.78; O 2.28 -1.16 -1.36; O 0.10 1.91 2.35; O 0.48 -1.11 2.97; O -1.96 2.56 -0.36; O -0.50 -1.63 -2.81; Zn -1.47 -1.41 2.66; O -3.11 -1.25 -0.75", "formation_energy_eV": {"r²SCAN": 4.02, "HSE06": 4.44, "DD-PBE0": 5.49, "HISS": 5.55, "HSE06, relaxed": 4.5}, "of_which_the_images'_correction_in_r²SCAN_eV": 0.4, "a_lower_form_one_hop_away": {"hop": "the vacancy moves", "barrier_in_r²SCAN_eV": 0.6, "formation_energy_eV": {"r²SCAN": 3.24, "HSE06": 3.52, "DD-PBE0": 4.52, "HISS": 4.49, "HSE06, relaxed": 3.56}}}, {"charge": "+1", "starting_structures": "3, of which 1 gave electrons to the conduction band", "trapped_electrons": {"of_the_highest_filled_level": "Ga with 3 O has 33% (and gains 0.54 e), Zn with 3 O has 11% (and gains 0.14 e)", "closest_of_those_metals": "Ga–Zn at 2.99 Å, against 3.27 in the perfect film"}, "film's_change": {"furthest_move": "In by 0.36 Å"}, "trapped_electrons'_Kohn–Sham_level_eV": {"r²SCAN": -1.54, "HSE06": -2.27, "DD-PBE0": -3.33, "HISS": -2.99, "HSE06, relaxed": -2.21}, "formation_energy_eV": {"r²SCAN": 3.98, "HSE06": 4.13, "DD-PBE0": 4.71, "HISS": 4.91, "HSE06, relaxed": 4.15}, "of_which_the_images'_correction_in_r²SCAN_eV": 0.13}, {"charge": "0", "starting_structures": "31", "trapped_electrons": {"of_the_highest_filled_level": "Ga with 3 O has 25% (and gains 0.80 e), Zn with 3 O has 18% (and gains 0.37 e)", "closest_of_those_metals": "Ga–Zn at 2.46 Å, against 3.27 in the perfect film"}, "film's_change": {"furthest_move": "Zn by 0.47 Å"}, "atoms_within_3.5_Å_xyz": "Ga -0.63 1.25 0.45; Zn -1.01 -0.89 -0.70; Zn 1.26 -1.50 1.17; O 0.69 2.22 -0.59; O -0.04 -2.43 0.02; O 2.39 0.14 1.18; In 2.41 0.90 -0.78; O -0.02 1.83 2.23; O -0.47 -1.43 -2.59; O 2.44 -1.08 -1.39; O -1.87 2.53 -0.41; O 0.39 -1.07 2.99; O -2.99 -1.12 -0.48; Ga 1.28 -1.94 -2.53", "trapped_electrons'_Kohn–Sham_level_eV": {"r²SCAN": -1.26, "HSE06": -2.0, "DD-PBE0": -3.02, "HISS": -2.61, "HSE06, relaxed": -2.01}, "formation_energy_eV": {"r²SCAN": 2.99, "HSE06": 2.81, "DD-PBE0": 2.91, "HISS": 3.22, "HSE06, relaxed": 2.81}}], "level_(+2/0)_from_the_conduction_edge_eV": {"r²SCAN": -0.51, "HSE06": -0.81, "DD-PBE0": -1.29, "HISS": -1.16, "HSE06, relaxed": -0.84}, "that_level_with_the_lower_forms_one_hop_away_eV": {"r²SCAN": -0.12, "HSE06": -0.35, "DD-PBE0": -0.8, "HISS": -0.63, "HSE06, relaxed": -0.37}, "stable_charge_at_the_conduction_edge,_before_any_hop": {"r²SCAN": "0", "HSE06": "0", "DD-PBE0": "0", "HISS": "0", "HSE06, relaxed": "0"}, "those_methods_agree_on_it": true, "levels_with_every_charge_at_the_chosen_site_eV": {"(+2/+1)": {"r²SCAN": -0.04, "HSE06": -0.31, "DD-PBE0": -0.79, "HISS": -0.64, "HSE06, relaxed": -0.34}, "(+1/0)": {"r²SCAN": -0.99, "HSE06": -1.32, "DD-PBE0": -1.8, "HISS": -1.69, "HSE06, relaxed": -1.34}}, "correlation_energy_U_there,_the_second_electron's_level_less_the_first's_eV": {"r²SCAN": -0.95, "HSE06": -1.0, "DD-PBE0": -1.01, "HISS": -1.05, "HSE06, relaxed": -1.0}, "note_on_the_runs": "A run of rough relaxations has up to four, with the time of all and the steps of the longest.", "run_times": ["rough r²SCAN relaxations of a search, in our DFT code, 28 runs (167 to 168 atoms): 58 to 549 s each on 8 vCPUs (AMD EPYC).", "relaxations with a learned potential, and not DFT, 2 runs (167 atoms): 3 to 6 s each on one shared H100.", "r²SCAN relaxation and single point, in our DFT code, 5 runs (167 to 168 atoms): 171 to 359 s each on 8 vCPUs (AMD EPYC).", "single points in HSE06, DD-PBE0, HISS, with the search for lower states, in our DFT code, 4 runs (167 to 168 atoms): 36 to 82 s each on one H200.", "HSE06 relaxation and single point, in our DFT code (167 atoms): 27 s on one H100.", "HSE06 relaxation and single point, in our DFT code, 3 runs (167 to 168 atoms): 21 to 44 s each on one H200.", "the molecule O₂ in each method, in our DFT code (2 atoms): 68 s on one H200.", "r²SCAN force constants by finite differences, in our DFT code (168 atoms): 217 s on 8 vCPUs (AMD EPYC).", "single points in r²SCAN, HSE06, DD-PBE0, HISS, with the search for lower states, in our DFT code (168 atoms): 118 s on one H200.", "single points in HSE06, with the search for lower states, in our DFT code (168 atoms): 45 s on one H100."]}